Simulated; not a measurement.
{"formula": "Ag2PtF6", "space_group": "R-3", "property": "electric field gradients and quadrupole couplings", "method": {"name": "r²SCAN+rVV10", "program": "dft", "known_error": "In our tests on 74 crystals, 83 quadrupole couplings of various elements lay typically 10% from the measured ones, and within 25% four times in five, though small ones can be far off."}, "notes": ["The gradients are for atoms at rest. Vzz is the tensor's principal value of largest size.", "Spin–orbit coupling is left out, which can move the gradients at and beside Pt. In our tests it moved some heavy elements' by next to nothing, and Bi's in Bi₂Se₃ by over half.", "The remaining notes are on the crystal's structure and ground state.", "r²SCAN+rVV10 puts Cu's and Ag's filled d levels too high, so such a compound's gap is typically 1 to 2 eV too narrow, and can close."], "caution": "The crystal's structure or ground state is in some doubt; see the notes after the results.", "values": {"sites": {"Ag": {"Vzz_1e21_V_per_m2": 3.44, "asymmetry": 0.0, "Vzz_axis": "along c"}, "Pt": {"Vzz_1e21_V_per_m2": null}, "F": {"Vzz_1e21_V_per_m2": 19.6, "asymmetry": 0.03}}}, "structure": {"cell": {"a": 6.052, "c": 11.534}, "sites": [["Ag", "6c", 0, 0, 0.2899], ["Pt", "3a", 0, 0, 0], ["F", "18f", 0.0412, 0.2926, 0.0879]], "relaxed_in": "r²SCAN+rVV10", "starting_structure": "a calculated one, made by putting other elements into a structure from the Materials Project or the Crystallography Open Database and relaxing it with the learned potential PET-OMat"}, "ground_state": {"method": "r²SCAN+rVV10", "program": "dft", "energy_above_hull_meV_per_atom": 0, "magnetic_order": "none"}, "notes_on_the_results": {"notes": ["In 10²¹ V/m², Vzz comes out as −4.67 (asymmetry 0.00) at Pt. That isn't given as a value, since it's what is left of large parts that cancel, on which our codes have disagreed.", "By Löwdin's projections, Ag's d orbitals hold 9.97 electrons, and dxy + dx²−y² − (dxz + dyz)/2 − dz² is 0.00, with z along the axis of Vzz. These counts move charge from anions to cations, so they compare only between sites with like neighbours, and to about 0.03 electron. A positive imbalance makes Vzz more positive, but uneven p orbitals, which aren't counted, often outweigh it.", "The remaining notes are on the crystal's structure and ground state.", "The crystal's relaxation moved far from the starting structure."]}, "run_times": {"this_property": ["r²SCAN+rVV10 single point with electric field gradients (9 atoms, 7×7×7 k-mesh): 13 s on 4 vCPUs (AMD EPYC).", "r²SCAN+rVV10 single point (9 atoms, 7×7×7 k-mesh): 9 s on 4 vCPUs (AMD EPYC).", "Together these used 88 vCPU-seconds."]}}